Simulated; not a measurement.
{"formula": "C16H26Cl2CoN2O2", "space_group": "P-1", "property": "refractive index and optical absorption", "method": {"name": "r²SCAN+rVV10 by independent particles, moved to HSE06's gap, without excitons, local fields, phonons or spin–orbit coupling", "program": "dft", "known_error": "We have no test on magnets, and in our tests on 54 other crystals with direct gaps over 1.2 eV, it missed the refractive index measured below the gap by 3% on average."}, "notes": ["The onsets share the error of HSE06's gap. In our tests on 44 magnetic insulators of 3d metals, HSE06 missed the measured gap, mostly an edge of absorption, by 0.7 eV on average, and was usually too wide.", "Coordinates of k are in the reciprocal axes of the conventional cell.", "The remaining notes are on the crystal's structure and ground state.", "Without a U, the gap in r²SCAN+rVV10 of a compound with moments on an open d shell can be several times too narrow.", "r²SCAN+rVV10 can choose the wrong magnetic order, or give one to a crystal that really has none."], "caution": "Some of these results are doubtful; see the notes after them.", "values": {"refractive_index_at_long_wavelengths": 1.64, "electronic_permittivity": 2.7, "refractive_index_at_589_nm": 1.66, "refractive_index_at_589_nm_by_polarisation": {"at 43° from b": 1.53, "at 27° from a": 1.71, "at 6° from c": 1.74}, "birefringence_at_long_wavelengths": 0.189, "birefringence_at_589_nm": 0.203, "abbe_number": 49, "onset_of_direct_absorption_at_1_per_μm_eV": 6.09, "onset_above_band_gap_eV": 2.2, "onset_of_direct_absorption_at_10_per_μm_eV": 6.4, "direct_absorption_at_589_nm_per_μm": 0, "efficiency_of_an_ideal_solar_cell_0.5_μm_thick_by_direct_absorption_percent": 0.0}, "structure": {"cell": {"a": 5.732, "b": 6.688, "c": 12.047, "alpha": 87.43, "beta": 82.89, "gamma": 72.53}, "sites": [["N", "2i", 0.2278, 0.7437, 0.0906], ["H", "2i", 0.0214, 0.7562, 0.5311], ["H", "2i", 0.1177, 0.3894, 0.7938], ["H", "2i", 0.0965, 0.7644, 0.7665], ["H", "2i", 0.2033, 0.6139, 0.0581], ["H", "2i", 0.2169, 0.385, 0.587], ["H", "2i", 0.3596, 0.8887, 0.4414], ["H", "2i", 0.3478, 0.5872, 0.825], ["H", "2i", 0.4037, 0.747, 0.0657], ["H", "2i", 0.3605, 0.2603, 0.3004], ["H", "2i", 0.3825, 0.9075, 0.6385], ["H", "2i", 0.4335, 0.8757, 0.8881], ["H", "2i", 0.4623, 0.8775, 0.2359], ["H", "2i", 0.4656, 0.6313, 0.6223], ["Co", "1a", 0, 0, 0], ["C", "2i", 0.0134, 0.3311, 0.741], ["C", "2i", 0.0658, 0.7513, 0.441], ["C", "2i", 0.068, 0.3273, 0.6255], ["C", "2i", 0.1779, 0.7426, 0.209], ["C", "2i", 0.2553, 0.826, 0.3905], ["C", "2i", 0.3128, 0.8212, 0.275], ["C", "2i", 0.2846, 0.7409, 0.7844], ["C", "2i", 0.4535, 0.7567, 0.6799], ["O", "2i", 0.2693, 0.9012, 0.8635], ["Cl", "2i", 0.2311, 0.237, 0.0441]], "relaxed_in": "r²SCAN+rVV10", "starting_structure": "a measured one from the Crystallography Open Database"}, "ground_state": {"method": "r²SCAN+rVV10", "program": "dft", "energy_above_hull_meV_per_atom": 126, "magnetic_order": "ferromagnetic", "kind_of_order_is_decided_in_this_method": false}, "notes_on_the_results": {"notes": ["Every transition is moved up by 2.60 eV, which makes the least direct gap 4.43 eV, as in HSE06. The band gap in HSE06 is 3.89 eV, and without a phonon or the flip of a spin nothing is absorbed between the two.", "The transition across r²SCAN+rVV10's least direct gap, at the zone-boundary point k = (0.5, 0.5, 0), is forbidden or nearly so: its Kane energy 2|p|²/m is under 0.01 eV. The first transition at that point whose mean Kane energy is 1 eV or more lies 2.16 eV higher.", "Direct absorption that is under 1 per μm, but can still matter in a thick piece, begins at the least direct gap of 4.43 eV.", "Some polarisation reaches 1 per μm at 5.19 eV, but from 5.38 to 5.75 eV none does, and only at 6.39 eV do they all. The first polarisation lies at 36° from c and the last at 54° from b, 89° apart. In between, the strongest absorption falls back to 0.31 per μm, at 5.97 eV.", "Up to 11 eV, the mean ε₂, smoothed by 0.1 eV, has peaks of 1.6 at 6.5 eV and 4.7 at 7.9 eV.", "The shift exceeds the gap that it corrects, so the strength of the absorption near the edge is uncertain. Where that absorption is strong, the index is uncertain too, even at long wavelengths. In a magnet one shift for all transitions is crude, and those within an ion's own shell, which colour many such crystals, are missing.", "A weaker band lies below the main absorption, and the onset at 1 per μm may be either's.", "The remaining notes are on the crystal's structure and ground state.", "Its volume ends 5% smaller than in the measured structure from which it began. The calculation leaves out thermal and zero-point expansion.", "The magnetic order is undecided, since the lowest states are too close to rank with confidence.", "The gap depends on the order: in r²SCAN+rVV10 and on the same k-points, another state, with opposed spins and no net moment, has a gap that is 0.10 eV wider."]}, "run_times": {"this_property": ["HSE06 single point with band energies (49 atoms, 18 k-points, bands at 6 k-points, spin-polarised): 73 s on 16 vCPUs (AMD EPYC).", "r²SCAN+rVV10 single point with independent-particle optics (49 atoms, 120 k-points, 190 bands, k·p interpolation between the k-points, spin-polarised): 3.5 min on 16 vCPUs (Intel Xeon).", "r²SCAN+rVV10 single point with independent-particle optics (49 atoms, 120 k-points, 1 k-point for the optics, 68 empty bands, spin-polarised): 2.4 min on 16 vCPUs (AMD EPYC).", "Together these used 1.9 vCPU-hours."]}}